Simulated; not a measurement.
{"fragment": "CCH2CH2C", "formula": "C4H4", "face": "Ir(211)", "about": "Part of a network of reactions for the thermal atomic layer deposition of Ir on itself. The slab was cut from the crystal at rev-vdW-DF2's lattice (a = 3.859 Å), and is 8.5 Å thick, with its lowest 50% of atoms held. It has (111) terraces three atoms wide, between (100) steps. In rev-vdW-DF2's tests of this slab with Cl, CO and an adatom, a finer k-mesh than the energies' moved an energy of adsorption by up to 0.008 eV (0.4%), a wider cell (where the site was the same) by 0.009 eV (0.5%), and more held layers by 0.02 eV (1.2%), where the percentages are of those energies' mean size.", "method": "Plane-wave PAW DFT. rev-vdW-DF2 made the structures and vibrations, from starts that learned potentials proposed, and r²SCAN+rVV10, optB88-vdW and RPBE are single points on those structures. optB88-vdW is close kin to rev-vdW-DF2, so their agreement shows little, and RPBE has no dispersion, so it binds large fragments too weakly. A star marks what is adsorbed. Each fragment is alone in its cell on a clean face, where a film that grows is crowded and rough. Energies are electronic, with no zero-point energy unless they say so. The slab is Ir72, with its lowest 36 atoms held, in a cell of 1.09 nm² by 25 Å, with a dipole correction. Its k-mesh is 2×2 shifted for structures and 3×3 shifted for energies, which are extrapolated from a Gaussian smearing of 0.2 eV. Each energy had a search for lower electronic states. rev-vdW-DF2's also tested for a magnet, and the other methods have spin only where it found one. Free molecules and solids were relaxed in rev-vdW-DF2 too, in cells and meshes of their own, and each method has one cutoff for them and the slab. Atoms count as bonded within 1.22 times the sum of their covalent radii plus 0.1 Å, and hollows of different stacking aren't told apart. Wavenumbers are with the slab held still, so by the reduced mass the stretch of a bond to one of its atoms is too low, by up to about half where that atom is much the lighter.", "search": "The learned potential PET-MAD relaxed 112 starts, which were made by docking it at random sites. It then tried 64 changes to the lowest. Another learned potential relaxed 144 more starts. DFT relaxed 2 of the proposed structures.", "known_errors": ["Against 9 binding energies of H, O and small molecules on Ru, Rh and Ir, derived from measurements, the mean absolute error was 0.33 eV (29% of the mean size) in rev-vdW-DF2, 0.49 (43%) in r²SCAN+rVV10, 0.33 (29%) in optB88-vdW and 0.29 (25%) in RPBE. In rev-vdW-DF2, all of them were too strong. RPBE's error is mostly that of NH₃ and two alkanes, which it binds too weakly or not at all. In rev-vdW-DF2, 7 differences between them of over 0.2 eV (0.61 on average) were 25% off, and 100% had the right sign. So rev-vdW-DF2 missed our pass mark (0.2 eV and 25%, with differences under 50% off and 85% right in sign). Trends between faces are barely tested. No measured case had a halogen, a precursor or a large ligand, or was on Mo or a compound.", "A random 75 early fragments were searched again, about three times as hard and from another seed. In rev-vdW-DF2 that found a state over 0.1 eV lower (3% of a mean formation energy) in 6 of them, by at most 0.8 eV. The larger ones among them had had about 50 to 65 starts on PET-MAD, where later ones have 112."], "first_starts_that_became_something_else_on_PET-MAD": {"CCH2CHC* + H*": 12, "cyclo[CCCH2CH2]*": 2, "CHCCH2C* + H*": 2, "CH2CCH2C*": 1, "others": 1}, "formation_energy_eV": {"reaction": "4 CH4(g) → CCH2CH2C* + 6 H2(g)", "rev-vdW-DF2": 2.52, "r²SCAN+rVV10": 2.74, "optB88-vdW": 2.64, "RPBE": 4.02, "range": "1.50 eV, 50% of their mean size (0.22 eV without RPBE)", "signs": "agree"}, "in_rev-vdW-DF2": {"bonded": "C to 3 Ir; C to 2 Ir", "bonds_to_the_slab_Å": {"C1–Ir(s)": [2.02, 2.02, 2.04], "C8–Ir(s)": [1.93, 1.94]}, "own_bonds_Å": {"C1–C2": 1.5, "C2–H3": 1.1, "C2–H4": 1.1, "C2–C5": 1.55, "C5–H6": 1.1, "C5–H7": 1.11, "C5–C8": 1.49}, "bader_charge_e": -0.43, "bader_charges_e": {"C1": -0.36, "C2": 0.06, "H3": 0.03, "H4": 0.04, "C5": 0.05, "H6": 0.04, "H7": 0.05, "C8": -0.34}, "work_function_eV": {"clean": 5.53, "with_it": 4.98}, "d_band_centre_of_the_bonded_atoms_when_clean_eV": -2.12, "largest_move_of_a_slab_atom_Å": 0.13, "wavenumbers_cm-1": "162 218 261 363 402 445 453 540 609 818 883 947 1063 1117 1121 1140 1261 1277 1375 1383 2909 2917 2954 2962", "poses_and_their_eV_above_it_on_the_structures_mesh": [["C to 3 Ir; C to 2 Ir", 0.0], ["C to 3 Ir (×2)", 0.19]], "structure_Å": "C1 0.00 0.00 0.33; C2 -0.32 -0.36 1.75; H3 0.22 0.32 2.43; H4 0.04 -1.39 1.93; C5 -1.84 -0.28 2.04; H6 -2.19 0.76 2.00; H7 -2.02 -0.64 3.07; C8 -2.64 -1.12 1.12; Ir(s) -0.73 -0.92 -1.34; Ir(s) -0.39 1.74 -0.63; Ir(s) 1.79 -0.06 -0.61; Ir(s) -4.27 -0.93 0.09; Ir(s) -2.18 -2.70 0.08"}, "run_times": ["a search for a fragment's poses with the learned potential PET-MAD (80 atoms): 503 s on 16 vCPUs (AMD EPYC).", "relaxations with a learned potential, and not DFT (80 atoms): 22 s on one shared H100.", "rev-vdW-DF2 relaxation of a slab, 3 runs (72 to 80 atoms): 37 to 214 s each on 16 vCPUs (AMD EPYC, Intel Xeon).", "rev-vdW-DF2 single point on a slab, with a search for lower electronic states, 3 runs (72 to 80 atoms): 23 to 491 s each on 16 vCPUs (AMD EPYC, Intel Xeon).", "r²SCAN+rVV10 single point on a slab, with a search for lower electronic states, 2 runs (72 to 80 atoms): 120 to 505 s each on 16 vCPUs (AMD EPYC, Intel Xeon).", "optB88-vdW single point on a slab, with a search for lower electronic states, 2 runs (72 to 80 atoms): 48 to 59 s each on 16 vCPUs (AMD EPYC).", "RPBE single point on a slab, with a search for lower electronic states, 2 runs (72 to 80 atoms): 37 to 158 s each on 16 vCPUs (AMD EPYC, Intel Xeon).", "rev-vdW-DF2 force constants of an adsorbate by finite differences in the DFT code, 2 runs (80 atoms): 404 to 594 s each on 16 vCPUs (AMD EPYC, Intel Xeon)."]}